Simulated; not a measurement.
{"material": "amorphous Si₇₅P₂₅ oxide", "nominal_atomic_percent": {"O": 68.0, "P": 8.0, "Si": 24.0}, "how_its_cells_were_made": "The learned potential PET-MAD-S 1.6 cooled 6 melts of about 100 atoms (starting temperature 4100 to 4500 K) at 91 to 99 K/ps, with its pressure corrected to DFT's, to 45% of their starting temperature, and then to 300 K in a few ps. VASP, in r²SCAN+rVV10 without spin, then relaxed each glass's atoms and volume at 0 K. Springs kept the hot anions from pairing. So fast a quench leaves more disorder than a real glass has, and the composition may really crystallise or unmix.", "cell": "Number 6 of 6. One cell's values scatter about the glass's.", "atoms_in_the_cell": {"O": 68, "P": 8, "Si": 24}, "structure": {"method": "A learned potential's quench, last relaxed in r²SCAN+rVV10 by our DFT code.", "cubic_cell_side_angstrom": 11.458, "positions_angstrom": {"O": [[4.78, 8.98, 6.76], [4.66, 7.45, 2.13], [4.66, 3.66, 7.07], [5.05, 6.3, 6.42], [10.86, 5.08, 10.66], [6.44, 8.04, 4.98], [6.5, 4.6, 1.02], [2.98, 10.85, 7.4], [6.11, 0.69, 10.71], [8.24, 3.33, 6.55], [5.76, 3.2, 3.31], [3.85, 7.79, 4.63], [8.94, 2.01, 4.43], [3.17, 8.61, 8.78], [2.32, 8.5, 2.58], [0.83, 0.99, 7.13], [10.57, 1.06, 2.89], [7.13, 9.98, 3.28], [0.96, 10.81, 9.06], [9.92, 0.14, 9.3], [6.51, 3.7, 8.73], [10.85, 2.72, 6.12], [10.42, 5.95, 3.9], [10.78, 7.36, 0.44], [10.45, 9.81, 7.49], [5.01, 10.46, 8.96], [4.31, 7.7, 10.99], [8.93, 5.64, 1.04], [1.27, 4.86, 3.88], [2.63, 1.44, 9.04], [7.43, 11.37, 8.59], [5.37, 1.51, 8.21], [0.46, 5.89, 8.36], [5.95, 0.35, 1.77], [8.71, 7.92, 3.67], [1.91, 3.1, 6.26], [3.44, 2.25, 3.96], [8.77, 2.59, 1.94], [3.84, 0.28, 0.3], [2.35, 2.84, 11.2], [7.78, 5.46, 7.83], [10.78, 9.16, 10.04], [4.13, 4.61, 4.71], [0.92, 1.36, 4.71], [4.21, 3.28, 9.53], [1.86, 3.77, 8.88], [9.51, 6.74, 9.08], [7.67, 5.53, 10.24], [4.52, 9.88, 3.14], [8.43, 2.33, 8.95], [3.99, 4.18, 2.23], [9.13, 0.89, 6.87], [8.43, 9.67, 5.62], [9.82, 4.22, 8.44], [6.74, 7.12, 0.57], [2.92, 6.08, 9.45], [2.69, 5.46, 6.94], [5.26, 2.41, 0.69], [5.84, 9.44, 0.92], [11.39, 5.13, 1.74], [0.56, 9.61, 0.89], [10.62, 3.51, 3.47], [7.15, 7.71, 8.91], [1.62, 7.89, 10.73], [10.67, 10.83, 5.02], [1.03, 10.7, 3.17], [10.57, 8.18, 5.49], [11.25, 8.32, 3.01]], "P": [[9.65, 2.32, 3.06], [2.66, 2.81, 9.8], [7.94, 6.49, 8.97], [5.15, 0.87, 0.51], [0.85, 2.14, 6.05], [11.41, 4.88, 3.28], [4.18, 3.46, 3.66], [5.23, 3.04, 8.37]], "Si": [[10.26, 7.57, 4.02], [1.98, 5.33, 8.38], [1.88, 0.3, 8.15], [5.36, 7.9, 0.74], [8.22, 3.81, 8.13], [3.82, 8.4, 3.14], [5.98, 0.24, 9.15], [7.66, 8.92, 4.4], [10.55, 5.45, 9.11], [8.74, 0.85, 8.46], [0.21, 8.52, 11.21], [5.05, 7.77, 5.73], [10.47, 5.8, 0.58], [4.08, 5.01, 6.28], [5.49, 3.62, 1.73], [3.03, 7.59, 10.03], [5.86, 10.27, 2.31], [10.87, 10.34, 8.96], [0.93, 9.28, 2.42], [7.47, 5.71, 0.38], [0.06, 0.22, 3.95], [10.03, 9.65, 5.95], [4.0, 9.7, 7.96], [9.28, 2.24, 6.0]]}}, "density": {"method": "The volume that VASP's r²SCAN+rVV10 gave after the learned potential's quench.", "known_error": "It was 4% from the measured density (root mean square) in 45 oxide glasses and dense films.", "g_per_cm3": 2.22}, "thermal_conductivity": {"method": "Calculated by the harmonic theory of Allen and Feldman, in r²SCAN+rVV10 without spin, by our plane-wave PAW DFT code. That relaxed the cell's atoms again at its volume, to 0.003 eV/Å, and found its force constants by perturbation theory, at 500 eV and Γ. They were interpolated to 4×4×4 wavevectors, with the long-ranged forces of the Born charges. A mode's diffusivity sums its couplings to the others by the heat flux, and we gave that sum's delta function a Gaussian's standard deviation of 1.5 meV, which is four spacings of the lower half of the modes. The modes have Bose–Einstein statistics, and the structure is frozen at every temperature. Anharmonicity, the long free paths of sound waves, any electrons' heat and a film's interfaces are left out.", "known_error": "It usually reads low, and it failed its check on films. For about 55 bulk oxide glasses at room temperature, it gave a median 0.8 of the measured value, and 0.65 to 1.1 for eight in ten. About a quarter of those were measured as diffusivities, which we multiplied by our own heat capacities. For 19 oxide and nitride films the median was 0.8 too, but that range was 0.5 to 1.6, and it predicted the changes between one laboratory's films no better than assuming none. In–Zn and In–Ga–Zn oxides read 0.45 to 0.75, and no oxide of Hf or Zr could be checked. Other temperatures are nearly unchecked, and the cold values can be much lower still, as Si₃N₄'s was at 100 K.", "at_300_k_w_per_m_k": 0.855, "along_x_y_and_z_at_300_k_w_per_m_k": [0.9, 0.82, 0.845], "by_temperature_w_per_m_k": {"100 K": 0.436, "150 K": 0.597, "200 K": 0.71, "250 K": 0.793, "300 K": 0.855, "400 K": 0.941, "500 K": 0.995, "600 K": 1.03}}, "dielectric_response": {"method": "Perturbation theory in r²SCAN+rVV10 by our DFT code, on a shifted 2×2×2 mesh, with the ions' part from the harmonic modes at Γ. One soft mode can dominate that part in a cell.", "known_error": "These weren't themselves checked against measurements. In 356 oxide cells both constants were a median 2% above those of a method in VASP, whose static constant erred by about 25% against measured oxides. That one was 1.6 to 1.8 times too high for five of nine films with much La or Zr, and only 0.4 to 0.6 of the four highest measured constants, those of Nb₂O₅, SrTa₂O₆, LaLuO₃ and a bismuth borate.", "electronic_dielectric_constant": 2.14, "static_dielectric_constant": 3.94, "mean_born_charges_e": {"O": -1.55, "P": 3.34, "Si": 3.28}}, "run_times": ["r²SCAN+rVV10 relaxation, perturbation theory with a field and Allen–Feldman sums in our DFT code (100 atoms): 472 s on 16 vCPUs (AMD EPYC)."]}